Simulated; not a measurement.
{"formula": "Ca2NiP", "space_group": "Amm2", "property": "plasma frequency and Fermi velocity", "method": {"name": "r²SCAN", "program": "The DFT code and BoltzTraP2 26.3.1", "known_error": "In our tests on 28 metals, its plasma frequencies missed the measured ones by 13% in the median and were mostly too high, most of all in the magnets Fe and FeSn, at 1.7 and 2.6 times the measured."}, "notes": ["BoltzTraP2 interpolated the bands from 381 irreducible k-points. The sums over the Fermi surface are at 300 K, without spin–orbit coupling. The plasma frequency is Drude's, unscreened. All electrons are taken to have one mean free path λ, which isn't calculated. Correlations that make electrons heavier are left out.", "These are the figures of the magnetic order that is given, and can change much with that order."], "caution": "The crystal's structure or ground state is in some doubt; see the notes after the results.", "values": {"plasma_frequency_eV": 2.63, "rms_fermi_velocity_1e5_m_per_s": 3.03, "resistivity_times_mean_free_path_1e-16_ohm_m2": 23.9, "lowest_plasma_frequency_eV": 2.14, "highest_plasma_frequency_eV": 3.21, "resistivity_times_mean_free_path_along_best_axis_1e-16_ohm_m2": 18.7, "resistivity_times_mean_free_path_along_worst_axis_1e-16_ohm_m2": 32.3, "spin_polarisation_of_current_percent": 2}, "structure": {"cell": {"a": 4.1, "b": 4.307, "c": 9.818}, "sites": [["Ca", "2a", 0, 0, 0], ["Ca", "2b", 0.5, 0, 0.2885], ["Ni", "2a", 0, 0, 0.6845], ["P", "2b", 0.5, 0, 0.5951]], "relaxed_in": "r²SCAN", "starting_structure": "a calculated one from the Alexandria database"}, "ground_state": {"method": "r²SCAN", "program": "dft", "energy_above_hull_meV_per_atom": 125, "magnetic_order": "ferromagnetic", "kind_of_order_is_decided_in_this_method": false}, "notes_on_the_results": {"notes": ["The plasma frequency is 3.21 eV along a, 2.42 along b and 2.14 along c, with a root mean square of 2.63.", "The resistivity times λ is 18.7 × 10⁻¹⁶ Ω m² along a, 24.5 along b and 32.3 along c, with a harmonic mean of 23.9.", "The mean plasma frequency is 1.88 eV for the majority spin and 1.84 eV for the minority spin, which add in squares. In these sums the two spins have 0.35 and 0.27 states per eV and atom, with root-mean-square velocities of 2.89 and 3.20 × 10⁵ m/s. With one relaxation time, the current's spin polarisation is 2%, in favour of the majority spin.", "The remaining notes are on the crystal's structure and ground state.", "The magnetic order is undecided, since no order with opposed spins was tried. DFT often gives a metal weak moments that the real one lacks, so this one's may not be real."]}, "run_times": {"this_property": ["r²SCAN single point with band energies, 3 runs (4 atoms, 2,400 k-points, spin-polarised): from 19 s (bands at 381 k-points) to 52 s (bands at 320 k-points) on 16 vCPUs, summing to 93 s.", "BoltzTraP2, band interpolation and Boltzmann transport, 2 runs (4 atoms, 6 bands): 4 s (150 irreducible k-points) and 4 s (381 irreducible k-points) on 4 vCPUs (AMD EPYC).", "Together these used 25 vCPU-minutes."]}}